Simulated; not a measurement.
{"formula": "MoNi6Zn", "space_group": "P4/mmm", "property": "electric field gradients and quadrupole couplings", "method": {"name": "r²SCAN", "program": "our DFT code", "known_error": "In our tests on 74 crystals, 83 quadrupole couplings of various elements lay typically 10% from the measured ones, and within 25% four times in five, though small ones can be far off."}, "notes": ["The gradients are for atoms at rest. Vzz is the tensor's principal value of largest size. A coupling is the size of eQVzz/h, for the isotope's tabulated quadrupole moment Q (Stone, IAEA, INDC(NDS)-0833, 2021). A site's number counts its element's sites in the structure's order."], "caution": "Some of these results are doubtful; see the notes after them.", "structure": {"cell": {"a": 3.568, "c": 7.065}, "sites": [["Mo", "1a", 0, 0, 0], ["Ni", "1c", 0.5, 0.5, 0], ["Ni", "1d", 0.5, 0.5, 0.5], ["Ni", "4i", 0, 0.5, 0.2486], ["Zn", "1b", 0, 0, 0.5]], "relaxed_in": "r²SCAN", "starting_structure": "a calculated one from the Open Quantum Materials Database"}, "values": {"sites": {"Mo": {"Vzz_1e21_V_per_m2": 3.06, "asymmetry": 0.0, "isotope": "95Mo", "quadrupole_coupling_size_MHz": 1.63, "highest_NQR_line_MHz": 0.488}, "Ni1": {"Vzz_1e21_V_per_m2": -3.43, "asymmetry": 0.0, "isotope": "61Ni", "quadrupole_coupling_size_MHz": 13.4, "highest_NQR_line_MHz": 6.72}, "Ni2": {"Vzz_1e21_V_per_m2": -1.78, "asymmetry": 0.0, "isotope": "61Ni", "quadrupole_coupling_size_MHz": 6.99, "highest_NQR_line_MHz": 3.5}, "Ni3": {"Vzz_1e21_V_per_m2": -3.14, "asymmetry": 0.44, "isotope": "61Ni", "quadrupole_coupling_size_MHz": 12.3, "highest_NQR_line_MHz": 6.36}, "Zn": {"Vzz_1e21_V_per_m2": 0.71, "asymmetry": 0.0, "Vzz_axis": "along c", "isotope": "67Zn", "quadrupole_coupling_size_MHz": 2.1, "highest_NQR_line_MHz": 0.63}}}, "ground_state": {"method": "r²SCAN", "program": "our DFT code", "energy_above_hull_meV_per_atom": 0, "magnetic_order": "none"}, "notes_on_the_results": {"notes": ["The gradient at Ni1, Ni2 and Ni3 is less sure than the known error says. In our repeats of gradients over 0.3 × 10²¹ V/m² that passed our other checks, our DFT code's and VASP's sizes differed by over a quarter at 17 of 48 sites of Ni and 12 of 44 of Ir, against 4% of all others.", "At Mo, Ni1, Ni2 and Ni3, a coarser mesh of k-points may change the gradient by up to a quarter, or by 0.04 × 10²¹ V/m² where it is small."]}, "run_times": {"this_property": ["Our DFT code, r²SCAN single point with electric field gradients (8 atoms, 4,096 k-points): 26 s on 16 vCPUs (AMD EPYC).", "Our DFT code, r²SCAN single point with electric field gradients (8 atoms, 1,944 k-points): 44 s on 4 vCPUs (AMD EPYC).", "Together these used 9.9 vCPU-minutes."]}}